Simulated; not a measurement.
{"material": "amorphous Ta₀.₈Sc₀.₂O₂.₃ on 4H-SiC", "family": "amorphous insulators on GaN and silicon carbide", "design": {"channel": "4H-SiC", "host": "Ta", "guest": "Sc", "share": 0.2, "nitrogen": 0}, "what": "one periodic stack of amorphous Ta₀.₈Sc₀.₂O₂.₃ and 4H-SiC(0001), with two interfaces", "formula": "Sc6Ta24C120H24O81Si120", "method": "Quenched from the melt with the learned potential PET-MAD, and partly relaxed in r²SCAN with the channel's inner planes held. The barriers use this stack's line-up, HSE06 edges for the channel, and dielectric-dependent PBE0 edges for the vibrating glass. The channel is two mirrored halves, whose backs are capped with hydrogen and face each other across a gap.", "check_against_measurements": {"summary": "Barriers for holes were compared with 18 photoemission values from three groups, mostly of simple oxides on GaN. A change of insulator within one group's values was 0.63 eV off, against 1.03 eV for predicting no change, but among the metal oxides alone it was hardly better than predicting no change. Barriers for electrons failed the same check (1.6 eV off, no better than no change), and oxynitrides, the interface's own dipole and the other properties are unchecked.", "properties": {"barrier for holes": {"bar": "missed, with an error in a change of 0.63 eV, where 0.5 was allowed and predicting no change gives 1.03", "least_change_taken_as_resolved": "0.65 eV"}}, "failed": {"barrier for electrons": "an error in a change of 1.63 eV, against a bar of 0.50 and 1.60 for predicting no change"}}, "known_limit": "Against 12 measured cases on GaN and SiC, ten of this method's conduction edges were within about 0.8 eV, as often high as low. MgO's was about 3 eV too low, and that of an oxide of Al and Ti 1.5 eV too high. So a change in the barrier for electrons between insulators was no better than predicting none.", "caveats": ["By our own rule, a cell is partly crystallised if its cations' strongest Bragg peak is over half a perfect crystal's. Glassy ones have 0.15 to 0.4 of it, and some lie between.", "The hybrid's gaps of these glasses can miss those of real films by about 2 eV either way. Silica's is 9.9 eV against a measured 8.9 (Afanas'ev and Stesmans, 2000), and MgO's barriers on GaN are 2.3 eV for holes and 0.1 for electrons, against a measured 1.2 and 2.8 (Supardan and colleagues, 2019)."], "quench_ps": 13.8, "partly_crystallised": false, "strongest_bragg_peak_of_the_cations": 0.305, "barriers_ev": {"electrons": 0.666, "holes": 1.912}, "r2scan_gap_at_one_k_point_ev": 2.853, "largest_force_left_ev_angstrom": 0.126, "structure_from_learned_potential": {"lattice_angstrom": [[9.228, 5.328, 0.0], [-9.228, 5.328, 0.0], [0.0, 0.0, 46.203]], "sites_fractional": [["Si", 0.0003, 0.5034, 0.5936], ["Si", 0.1664, 0.8335, 0.5933], ["Si", 0.0021, 0.0055, 0.5937], ["Si", 0.1684, 0.3364, 0.5922], ["Si", 0.3316, 0.6687, 0.5926], ["Si", 0.3318, 0.1704, 0.5934], ["Si", 0.5, 0.5041, 0.593], ["Si", 0.6638, 0.8345, 0.5941], ["Si", 0.504, 0.0071, 0.5938], ["Si", 0.668, 0.3346, 0.5928], ["Si", 0.83, 0.6697, 0.594], ["Si", 0.8316, 0.1692, 0.5938], ["C", 0.1664, 0.6681, 0.5789], ["C", 0.334, 0.0028, 0.5806], ["C", 0.1664, 0.1695, 0.5787], ["C", 0.3339, 0.5034, 0.5791], ["C", 0.4991, 0.8368, 0.5802], ["C", 0.5006, 0.3367, 0.5802], ["C", 0.6655, 0.6697, 0.5795], ["C", 0.8321, 0.0012, 0.5808], ["C", 0.6674, 0.1692, 0.5787], ["C", 0.8336, 0.5042, 0.5802], ["C", 0.9993, 0.8357, 0.5807], ["C", 0.9997, 0.3353, 0.5803], ["Si", 0.1666, 0.6668, 0.5385], ["Si", 0.3335, 0.0004, 0.5392], ["Si", 0.1664, 0.167, 0.5384], ["Si", 0.3335, 0.5006, 0.5384], ["Si", 0.4999, 0.8341, 0.539], ["Si", 0.5, 0.3339, 0.539], ["Si", 0.6665, 0.6672, 0.5388], ["Si", 0.8329, 0.0001, 0.5393], ["Si", 0.6667, 0.1668, 0.5385], ["Si", 0.8335, 0.5009, 0.539], ["Si", 0.9997, 0.8336, 0.5392], ["Si", 0.9997, 0.3335, 0.539], ["C", 0.1667, 0.5, 0.5251], ["C", 0.3333, 0.8333, 0.5251], ["C", 0.1667, 1.0, 0.5251], ["C", 0.3333, 0.3333, 0.5251], ["C", 0.5, 0.6667, 0.5251], ["C", 0.5, 0.1667, 0.5251], ["C", 0.6667, 0.5, 0.5251], ["C", 0.8333, 0.8333, 0.5251], ["C", 0.6667, 1.0, 0.5251], ["C", 0.8333, 0.3333, 0.5251], ["C", 0.0, 0.6667, 0.5251], ["C", 0.0, 0.1667, 0.5251], ["Si", 0.1667, 0.5, 0.4841], ["Si", 0.3333, 0.8333, 0.4841], ["Si", 0.1667, 1.0, 0.4841], ["Si", 0.3333, 0.3333, 0.4841], ["Si", 0.5, 0.6667, 0.4841], ["Si", 0.5, 0.1667, 0.4841], ["Si", 0.6667, 0.5, 0.4841], ["Si", 0.8333, 0.8333, 0.4841], ["Si", 0.6667, 1.0, 0.4841], ["Si", 0.8333, 0.3333, 0.4841], ["Si", 0.0, 0.6667, 0.4841], ["Si", 0.0, 0.1667, 0.4841], ["C", 0.1667, 0.6667, 0.4705], ["C", 0.3333, 0.0, 0.4705], ["C", 0.1667, 0.1667, 0.4705], ["C", 0.3333, 0.5, 0.4705], ["C", 0.5, 0.8333, 0.4705], ["C", 0.5, 0.3333, 0.4705], ["C", 0.6667, 0.6667, 0.4705], ["C", 0.8333, 0.0, 0.4705], ["C", 0.6667, 0.1667, 0.4705], ["C", 0.8333, 0.5, 0.4705], ["C", 0.0, 0.8333, 0.4705], ["C", 0.0, 0.3333, 0.4705], ["Si", 0.1667, 0.6667, 0.4296], ["Si", 0.3333, 0.0, 0.4296], ["Si", 0.1667, 0.1667, 0.4296], ["Si", 0.3333, 0.5, 0.4296], ["Si", 0.5, 0.8333, 0.4296], ["Si", 0.5, 0.3333, 0.4296], ["Si", 0.6667, 0.6667, 0.4296], ["Si", 0.8333, 0.0, 0.4296], ["Si", 0.6667, 0.1667, 0.4296], ["Si", 0.8333, 0.5, 0.4296], ["Si", 0.0, 0.8333, 0.4296], ["Si", 0.0, 0.3333, 0.4296], ["C", 1.0, 0.5, 0.4161], ["C", 0.1667, 0.8333, 0.4161], ["C", 0.0, 0.0, 0.4161], ["C", 0.1667, 0.3333, 0.4161], ["C", 0.3333, 0.6667, 0.4161], ["C", 0.3333, 0.1667, 0.4161], ["C", 0.5, 0.5, 0.4161], ["C", 0.6667, 0.8333, 0.4161], ["C", 0.5, 1.0, 0.4161], ["C", 0.6667, 0.3333, 0.4161], ["C", 0.8333, 0.6667, 0.4161], ["C", 0.8333, 0.1667, 0.4161], ["Si", 1.0, 0.5, 0.3751], ["Si", 0.1667, 0.8333, 0.3751], ["Si", 0.0, 0.0, 0.3751], ["Si", 0.1667, 0.3333, 0.3751], ["Si", 0.3333, 0.6667, 0.3751], ["Si", 0.3333, 0.1667, 0.3751], ["Si", 0.5, 0.5, 0.3751], ["Si", 0.6667, 0.8333, 0.3751], ["Si", 0.5, 1.0, 0.3751], ["Si", 0.6667, 0.3333, 0.3751], ["Si", 0.8333, 0.6667, 0.3751], ["Si", 0.8333, 0.1667, 0.3751], ["C", 0.1667, 0.6667, 0.3615], ["C", 0.3333, 0.0, 0.3615], ["C", 0.1667, 0.1667, 0.3615], ["C", 0.3333, 0.5, 0.3615], ["C", 0.5, 0.8333, 0.3615], ["C", 0.5, 0.3333, 0.3615], ["C", 0.6667, 0.6667, 0.3615], ["C", 0.8333, 0.0, 0.3615], ["C", 0.6667, 0.1667, 0.3615], ["C", 0.8333, 0.5, 0.3615], ["C", 0.0, 0.8333, 0.3615], ["C", 0.0, 0.3333, 0.3615], ["H", 0.1667, 0.6667, 0.3383], ["H", 0.3333, 0.0, 0.3383], ["H", 0.1667, 0.1667, 0.3383], ["H", 0.3333, 0.5, 0.3383], ["H", 0.5, 0.8333, 0.3383], ["H", 0.5, 0.3333, 0.3383], ["H", 0.6667, 0.6667, 0.3383], ["H", 0.8333, 0.0, 0.3383], ["H", 0.6667, 0.1667, 0.3383], ["H", 0.8333, 0.5, 0.3383], ["H", 0.0, 0.8333, 0.3383], ["H", 0.0, 0.3333, 0.3383], ["Si", 0.004, 0.5041, 0.9991], ["Si", 0.1675, 0.8339, 0.9995], ["Si", 0.0036, 0.0057, 0.0001], ["Si", 0.1695, 0.3354, 0.0002], ["Si", 0.3329, 0.6648, 0.0002], ["Si", 0.3366, 0.1708, 0.0003], ["Si", 0.5001, 0.4984, 1.0], ["Si", 0.6666, 0.8338, 0.9992], ["Si", 0.5048, 0.0022, 0.9999], ["Si", 0.6689, 0.3361, 0.0008], ["Si", 0.8378, 0.6687, 0.9991], ["Si", 0.8358, 0.1696, 0.0007], ["C", 0.1683, 0.6683, 0.0138], ["C", 0.3359, 0.0016, 0.0123], ["C", 0.1699, 0.1698, 0.0139], ["C", 0.335, 0.5001, 0.0138], ["C", 0.5004, 0.833, 0.0131], ["C", 0.5027, 0.3346, 0.0145], ["C", 0.6689, 0.6679, 0.012], ["C", 0.8334, 0.0008, 0.0133], ["C", 0.6694, 0.1694, 0.0138], ["C", 0.8366, 0.502, 0.0131], ["C", 0.0017, 0.8367, 0.0131], ["C", 0.0023, 0.3361, 0.013], ["Si", 0.1668, 0.6669, 0.0544], ["Si", 0.3337, 0.0001, 0.054], ["Si", 0.1674, 0.1674, 0.0546], ["Si", 0.3335, 0.4998, 0.0546], ["Si", 0.4999, 0.8331, 0.0543], ["Si", 0.5004, 0.3335, 0.0548], ["Si", 0.6672, 0.6671, 0.0539], ["Si", 0.8331, 0.9998, 0.0544], ["Si", 0.6671, 0.1672, 0.0547], ["Si", 0.8341, 0.5005, 0.0543], ["Si", 0.0001, 0.8339, 0.0542], ["Si", 0.0004, 0.3341, 0.0543], ["C", 0.1667, 0.5, 0.068], ["C", 0.3333, 0.8333, 0.068], ["C", 0.1667, 1.0, 0.068], ["C", 0.3333, 0.3333, 0.068], ["C", 0.5, 0.6667, 0.068], ["C", 0.5, 0.1667, 0.068], ["C", 0.6667, 0.5, 0.068], ["C", 0.8333, 0.8333, 0.068], ["C", 0.6667, 1.0, 0.068], ["C", 0.8333, 0.3333, 0.068], ["C", 0.0, 0.6667, 0.068], ["C", 0.0, 0.1667, 0.068], ["Si", 0.1667, 0.5, 0.109], ["Si", 0.3333, 0.8333, 0.109], ["Si", 0.1667, 1.0, 0.109], ["Si", 0.3333, 0.3333, 0.109], ["Si", 0.5, 0.6667, 0.109], ["Si", 0.5, 0.1667, 0.109], ["Si", 0.6667, 0.5, 0.109], ["Si", 0.8333, 0.8333, 0.109], ["Si", 0.6667, 1.0, 0.109], ["Si", 0.8333, 0.3333, 0.109], ["Si", 0.0, 0.6667, 0.109], ["Si", 0.0, 0.1667, 0.109], ["C", 0.1667, 0.6667, 0.1226], ["C", 0.3333, 0.0, 0.1226], ["C", 0.1667, 0.1667, 0.1226], ["C", 0.3333, 0.5, 0.1226], ["C", 0.5, 0.8333, 0.1226], ["C", 0.5, 0.3333, 0.1226], ["C", 0.6667, 0.6667, 0.1226], ["C", 0.8333, 0.0, 0.1226], ["C", 0.6667, 0.1667, 0.1226], ["C", 0.8333, 0.5, 0.1226], ["C", 0.0, 0.8333, 0.1226], ["C", 0.0, 0.3333, 0.1226], ["Si", 0.1667, 0.6667, 0.1635], ["Si", 0.3333, 0.0, 0.1635], ["Si", 0.1667, 0.1667, 0.1635], ["Si", 0.3333, 0.5, 0.1635], ["Si", 0.5, 0.8333, 0.1635], ["Si", 0.5, 0.3333, 0.1635], ["Si", 0.6667, 0.6667, 0.1635], ["Si", 0.8333, 0.0, 0.1635], ["Si", 0.6667, 0.1667, 0.1635], ["Si", 0.8333, 0.5, 0.1635], ["Si", 0.0, 0.8333, 0.1635], ["Si", 0.0, 0.3333, 0.1635], ["C", 1.0, 0.5, 0.177], ["C", 0.1667, 0.8333, 0.177], ["C", 0.0, 0.0, 0.177], ["C", 0.1667, 0.3333, 0.177], ["C", 0.3333, 0.6667, 0.177], ["C", 0.3333, 0.1667, 0.177], ["C", 0.5, 0.5, 0.177], ["C", 0.6667, 0.8333, 0.177], ["C", 0.5, 1.0, 0.177], ["C", 0.6667, 0.3333, 0.177], ["C", 0.8333, 0.6667, 0.177], ["C", 0.8333, 0.1667, 0.177], ["Si", 1.0, 0.5, 0.218], ["Si", 0.1667, 0.8333, 0.218], ["Si", 0.0, 0.0, 0.218], ["Si", 0.1667, 0.3333, 0.218], ["Si", 0.3333, 0.6667, 0.218], ["Si", 0.3333, 0.1667, 0.218], ["Si", 0.5, 0.5, 0.218], ["Si", 0.6667, 0.8333, 0.218], ["Si", 0.5, 1.0, 0.218], ["Si", 0.6667, 0.3333, 0.218], ["Si", 0.8333, 0.6667, 0.218], ["Si", 0.8333, 0.1667, 0.218], ["C", 0.1667, 0.6667, 0.2316], ["C", 0.3333, 0.0, 0.2316], ["C", 0.1667, 0.1667, 0.2316], ["C", 0.3333, 0.5, 0.2316], ["C", 0.5, 0.8333, 0.2316], ["C", 0.5, 0.3333, 0.2316], ["C", 0.6667, 0.6667, 0.2316], ["C", 0.8333, 0.0, 0.2316], ["C", 0.6667, 0.1667, 0.2316], ["C", 0.8333, 0.5, 0.2316], ["C", 0.0, 0.8333, 0.2316], ["C", 0.0, 0.3333, 0.2316], ["H", 0.1667, 0.6667, 0.2548], ["H", 0.3333, 0.0, 0.2548], ["H", 0.1667, 0.1667, 0.2548], ["H", 0.3333, 0.5, 0.2548], ["H", 0.5, 0.8333, 0.2548], ["H", 0.5, 0.3333, 0.2548], ["H", 0.6667, 0.6667, 0.2548], ["H", 0.8333, 0.0, 0.2548], ["H", 0.6667, 0.1667, 0.2548], ["H", 0.8333, 0.5, 0.2548], ["H", 0.0, 0.8333, 0.2548], ["H", 0.0, 0.3333, 0.2548], ["O", 0.309, 0.3349, 0.6755], ["O", 0.0939, 0.9695, 0.856], ["O", 0.5238, 0.0191, 0.6294], ["Ta", 0.5533, 0.0284, 0.7274], ["O", 0.1653, 0.2527, 0.7694], ["Ta", 0.1307, 0.6697, 0.6568], ["O", 0.5556, 0.4676, 0.9105], ["O", 0.8099, 0.8549, 0.68], ["O", 0.6925, 0.2966, 0.8733], ["O", 0.4716, 0.1904, 0.9136], ["O", 0.6556, 0.548, 0.6855], ["O", 0.3026, 0.7963, 0.6784], ["Ta", 0.2299, 0.6319, 0.7444], ["O", 0.9143, 0.491, 0.786], ["O", 0.3174, 0.1737, 0.6282], ["O", 0.5485, 0.9993, 0.8491], ["Ta", 0.4674, 0.5226, 0.8815], ["Ta", 0.6976, 0.2055, 0.6567], ["O", 0.8339, 0.7319, 0.793], ["O", 0.7703, 0.5349, 0.7371], ["O", 0.1525, 0.8197, 0.9645], ["O", 0.9472, 0.189, 0.733], ["O", 0.0148, 0.0339, 0.9653], ["O", 0.5773, 0.8128, 0.8059], ["O", 0.2453, 0.4586, 0.7285], ["O", 0.1967, 0.0171, 0.6771], ["O", 0.1495, 0.6488, 0.9176], ["O", 0.1334, 0.7432, 0.745], ["Ta", 0.0063, 0.6843, 0.9372], ["O", 0.8662, 0.5535, 0.9081], ["O", 0.0269, 0.4847, 0.7267], ["O", 0.6182, 0.3009, 0.8078], ["O", 0.0061, 0.9163, 0.7238], ["O", 0.6212, 0.4882, 0.8539], ["Ta", 0.6264, 0.3977, 0.7142], ["O", 0.8087, 0.6743, 0.6294], ["O", 0.3369, 0.5337, 0.9083], ["O", 0.1619, 0.337, 0.9643], ["O", 0.6627, 0.8452, 0.963], ["O", 0.6613, 0.2466, 0.7342], ["Sc", 0.4888, 0.8534, 0.6579], ["O", 0.1628, 0.8155, 0.6283], ["O", 0.0195, 0.0252, 0.6288], ["O", 0.219, 0.5747, 0.7814], ["O", 0.4081, 0.3724, 0.7965], ["O", 0.0895, 0.7737, 0.808], ["Ta", 0.1688, 0.1415, 0.6568], ["O", 0.2927, 0.6958, 0.8357], ["Ta", 0.0369, 0.1678, 0.9344], ["O", 0.4972, 0.607, 0.7599], ["Ta", 0.4877, 0.8063, 0.8394], ["O", 0.8432, 0.9514, 0.759], ["O", 0.6606, 0.338, 0.9645], ["O", 0.4099, 0.1688, 0.8531], ["O", 0.5352, 0.0114, 0.9649], ["O", 0.8198, 0.1732, 0.6289], ["O", 0.0472, 0.3383, 0.9184], ["Sc", 0.092, 0.5874, 0.8149], ["O", 0.9878, 0.0178, 0.8102], ["O", 0.8717, 0.7019, 0.8542], ["O", 0.3266, 0.6643, 0.6288], ["O", 0.6022, 0.0372, 0.6823], ["Ta", 0.8165, 0.509, 0.8692], ["O", 0.0168, 0.5183, 0.9633], ["O", 0.1736, 0.1563, 0.9106], ["O", 0.3198, 0.6437, 0.9651], ["O", 0.6091, 0.2854, 0.6809], ["O", 0.3516, 0.3908, 0.855], ["Ta", 0.8864, 0.9894, 0.714], ["O", 0.0215, 0.6933, 0.6832], ["Ta", 0.1932, 0.5193, 0.9347], ["O", 0.4926, 0.6655, 0.6727], ["O", 0.6801, 0.9259, 0.7203], ["Ta", 0.69, 0.6926, 0.6587], ["Sc", 0.6119, 0.8284, 0.7628], ["O", 0.9632, 0.5045, 0.8501], ["Ta", 0.9731, 0.1246, 0.7795], ["O", 0.4962, 0.5183, 0.6289], ["Sc", 0.1685, 0.8785, 0.7091], ["Ta", 0.5092, 0.3301, 0.9421], ["Ta", 0.0319, 0.3454, 0.7047], ["Ta", 0.3601, 0.4146, 0.7584], ["O", 0.8567, 0.6657, 0.9638], ["O", 0.674, 0.3237, 0.6277], ["O", 0.3757, 0.0125, 0.7237], ["Ta", 0.4904, 0.3334, 0.8291], ["O", 0.5971, 0.0185, 0.9072], ["O", 0.0087, 0.5175, 0.6286], ["O", 0.1676, 0.4984, 0.674], ["O", 0.418, 0.7957, 0.739], ["O", 0.6126, 0.036, 0.766], ["O", 0.3217, 0.9473, 0.8866], ["Sc", 0.9269, 0.656, 0.7649], ["Ta", 0.6838, 0.0071, 0.9413], ["O", 0.0429, 0.8465, 0.913], ["O", 0.6492, 0.8226, 0.6298], ["Ta", 0.5264, 0.1118, 0.8797], ["O", 0.0246, 0.1483, 0.6855], ["O", 0.3484, 0.1885, 0.9648], ["Ta", 0.1806, 0.9974, 0.8904], ["O", 0.8694, 0.3001, 0.6813], ["O", 0.5506, 0.7147, 0.867], ["O", 0.8551, 0.0383, 0.919], ["O", 0.4481, 0.344, 0.733], ["Sc", 0.7471, 0.2805, 0.7786], ["O", 0.8341, 0.1654, 0.9644], ["Ta", 0.3316, 0.4934, 0.6556], ["O", 0.1883, 0.3455, 0.6277], ["O", 0.4949, 0.4803, 0.965], ["O", 0.8845, 0.2194, 0.7941], ["Ta", 0.9632, 0.8297, 0.8228]]}, "structure_after_r2scan": {"lattice_angstrom": [[9.228, 5.328, 0.0], [-9.228, 5.328, 0.0], [0.0, 0.0, 46.203]], "sites_fractional": [["Si", 0.9983, 0.4998, 0.5933], ["Si", 0.1644, 0.8298, 0.5934], ["Si", 0.0002, 0.0021, 0.5936], ["Si", 0.1662, 0.3329, 0.5919], ["Si", 0.3291, 0.6648, 0.5925], ["Si", 0.3299, 0.1667, 0.5934], ["Si", 0.498, 0.5007, 0.593], ["Si", 0.6623, 0.8311, 0.5942], ["Si", 0.5023, 0.0037, 0.5934], ["Si", 0.666, 0.3311, 0.5928], ["Si", 0.8279, 0.6661, 0.5939], ["Si", 0.8304, 0.1662, 0.5936], ["C", 0.1646, 0.6652, 0.5789], ["C", 0.3322, 0.9997, 0.5808], ["C", 0.1649, 0.1664, 0.5788], ["C", 0.3323, 0.5004, 0.5791], ["C", 0.4974, 0.8334, 0.5803], ["C", 0.4988, 0.3334, 0.5804], ["C", 0.6638, 0.6667, 0.5795], ["C", 0.8308, 0.9984, 0.5809], ["C", 0.666, 0.1664, 0.5786], ["C", 0.8316, 0.5009, 0.5802], ["C", 0.9978, 0.8327, 0.5808], ["C", 0.9983, 0.3325, 0.5801], ["Si", 0.1663, 0.6663, 0.5385], ["Si", 0.3332, 0.9999, 0.5392], ["Si", 0.1662, 0.1664, 0.5384], ["Si", 0.3333, 0.5002, 0.5384], ["Si", 0.4996, 0.8334, 0.539], ["Si", 0.4997, 0.3333, 0.539], ["Si", 0.6662, 0.6667, 0.5387], ["Si", 0.8327, 0.9995, 0.5393], ["Si", 0.6665, 0.1664, 0.5384], ["Si", 0.8331, 0.5004, 0.539], ["Si", 0.9994, 0.833, 0.5392], ["Si", 0.9994, 0.333, 0.5389], ["C", 0.1667, 0.5, 0.5251], ["C", 0.3333, 0.8333, 0.5251], ["C", 0.1667, 1.0, 0.5251], ["C", 0.3333, 0.3333, 0.5251], ["C", 0.5, 0.6667, 0.5251], ["C", 0.5, 0.1667, 0.5251], ["C", 0.6667, 0.5, 0.5251], ["C", 0.8333, 0.8333, 0.5251], ["C", 0.6667, 1.0, 0.5251], ["C", 0.8333, 0.3333, 0.5251], ["C", 0.0, 0.6667, 0.5251], ["C", 0.0, 0.1667, 0.5251], ["Si", 0.1667, 0.5, 0.4841], ["Si", 0.3333, 0.8333, 0.4841], ["Si", 0.1667, 1.0, 0.4841], ["Si", 0.3333, 0.3333, 0.4841], ["Si", 0.5, 0.6667, 0.4841], ["Si", 0.5, 0.1667, 0.4841], ["Si", 0.6667, 0.5, 0.4841], ["Si", 0.8333, 0.8333, 0.4841], ["Si", 0.6667, 1.0, 0.4841], ["Si", 0.8333, 0.3333, 0.4841], ["Si", 0.0, 0.6667, 0.4841], ["Si", 0.0, 0.1667, 0.4841], ["C", 0.1667, 0.6667, 0.4705], ["C", 0.3333, 0.0, 0.4705], ["C", 0.1667, 0.1667, 0.4705], ["C", 0.3333, 0.5, 0.4705], ["C", 0.5, 0.8333, 0.4705], ["C", 0.5, 0.3333, 0.4705], ["C", 0.6667, 0.6667, 0.4705], ["C", 0.8333, 0.0, 0.4705], ["C", 0.6667, 0.1667, 0.4705], ["C", 0.8333, 0.5, 0.4705], ["C", 0.0, 0.8333, 0.4705], ["C", 0.0, 0.3333, 0.4705], ["Si", 0.1667, 0.6667, 0.4296], ["Si", 0.3333, 0.0, 0.4296], ["Si", 0.1667, 0.1667, 0.4296], ["Si", 0.3333, 0.5, 0.4296], ["Si", 0.5, 0.8333, 0.4296], ["Si", 0.5, 0.3333, 0.4296], ["Si", 0.6667, 0.6667, 0.4296], ["Si", 0.8333, 0.0, 0.4296], ["Si", 0.6667, 0.1667, 0.4296], ["Si", 0.8333, 0.5, 0.4296], ["Si", 0.0, 0.8333, 0.4296], ["Si", 0.0, 0.3333, 0.4296], ["C", 1.0, 0.5, 0.4161], ["C", 0.1667, 0.8333, 0.4161], ["C", 0.0, 0.0, 0.4161], ["C", 0.1667, 0.3333, 0.4161], ["C", 0.3333, 0.6667, 0.4161], ["C", 0.3333, 0.1667, 0.4161], ["C", 0.5, 0.5, 0.4161], ["C", 0.6667, 0.8333, 0.4161], ["C", 0.5, 1.0, 0.4161], ["C", 0.6667, 0.3333, 0.4161], ["C", 0.8333, 0.6667, 0.4161], ["C", 0.8333, 0.1667, 0.4161], ["Si", 1.0, 0.5, 0.3751], ["Si", 0.1667, 0.8333, 0.3751], ["Si", 0.0, 0.0, 0.3751], ["Si", 0.1667, 0.3333, 0.3751], ["Si", 0.3333, 0.6667, 0.3751], ["Si", 0.3333, 0.1667, 0.3751], ["Si", 0.5, 0.5, 0.3751], ["Si", 0.6667, 0.8333, 0.3751], ["Si", 0.5, 1.0, 0.3751], ["Si", 0.6667, 0.3333, 0.3751], ["Si", 0.8333, 0.6667, 0.3751], ["Si", 0.8333, 0.1667, 0.3751], ["C", 0.1667, 0.6667, 0.3615], ["C", 0.3333, 0.0, 0.3615], ["C", 0.1667, 0.1667, 0.3615], ["C", 0.3333, 0.5, 0.3615], ["C", 0.5, 0.8333, 0.3615], ["C", 0.5, 0.3333, 0.3615], ["C", 0.6667, 0.6667, 0.3615], ["C", 0.8333, 0.0, 0.3615], ["C", 0.6667, 0.1667, 0.3615], ["C", 0.8333, 0.5, 0.3615], ["C", 0.0, 0.8333, 0.3615], ["C", 0.0, 0.3333, 0.3615], ["H", 0.1667, 0.6667, 0.3383], ["H", 0.3333, 0.0, 0.3383], ["H", 0.1667, 0.1667, 0.3383], ["H", 0.3333, 0.5, 0.3383], ["H", 0.5, 0.8333, 0.3383], ["H", 0.5, 0.3333, 0.3383], ["H", 0.6667, 0.6667, 0.3383], ["H", 0.8333, 0.0, 0.3383], ["H", 0.6667, 0.1667, 0.3383], ["H", 0.8333, 0.5, 0.3383], ["H", 0.0, 0.8333, 0.3383], ["H", 0.0, 0.3333, 0.3383], ["Si", 0.0029, 0.502, 0.999], ["Si", 0.1667, 0.8317, 0.9994], ["Si", 0.0033, 0.0037, 0.0002], ["Si", 0.1685, 0.3328, 0.0001], ["Si", 0.3315, 0.6624, 0.9999], ["Si", 0.335, 0.1689, 0.0005], ["Si", 0.5, 0.4967, 0.9997], ["Si", 0.6662, 0.8315, 0.9998], ["Si", 0.5042, 0.0002, 0.9999], ["Si", 0.6679, 0.334, 0.0007], ["Si", 0.8379, 0.6675, 0.9986], ["Si", 0.8348, 0.1675, 0.001], ["C", 0.1677, 0.6667, 0.0137], ["C", 0.3352, 0.9999, 0.0121], ["C", 0.1689, 0.168, 0.0141], ["C", 0.3347, 0.4984, 0.0136], ["C", 0.4993, 0.8308, 0.0131], ["C", 0.502, 0.333, 0.0145], ["C", 0.6688, 0.666, 0.012], ["C", 0.8333, 0.9992, 0.0135], ["C", 0.6687, 0.168, 0.0138], ["C", 0.8355, 0.5004, 0.0128], ["C", 0.0015, 0.8352, 0.013], ["C", 0.0016, 0.3344, 0.013], ["Si", 0.1666, 0.6665, 0.0543], ["Si", 0.3335, 0.9997, 0.0539], ["Si", 0.1673, 0.1672, 0.0546], ["Si", 0.3335, 0.4994, 0.0544], ["Si", 0.4994, 0.8325, 0.0542], ["Si", 0.5002, 0.3333, 0.0548], ["Si", 0.6672, 0.6665, 0.0538], ["Si", 0.8331, 0.9995, 0.0544], ["Si", 0.6669, 0.167, 0.0546], ["Si", 0.8339, 0.5002, 0.0541], ["Si", 0.0, 0.8335, 0.0541], ["Si", 0.0003, 0.3338, 0.0543], ["C", 0.1667, 0.5, 0.068], ["C", 0.3333, 0.8333, 0.068], ["C", 0.1667, 1.0, 0.068], ["C", 0.3333, 0.3333, 0.068], ["C", 0.5, 0.6667, 0.068], ["C", 0.5, 0.1667, 0.068], ["C", 0.6667, 0.5, 0.068], ["C", 0.8333, 0.8333, 0.068], ["C", 0.6667, 1.0, 0.068], ["C", 0.8333, 0.3333, 0.068], ["C", 0.0, 0.6667, 0.068], ["C", 0.0, 0.1667, 0.068], ["Si", 0.1667, 0.5, 0.109], ["Si", 0.3333, 0.8333, 0.109], ["Si", 0.1667, 1.0, 0.109], ["Si", 0.3333, 0.3333, 0.109], ["Si", 0.5, 0.6667, 0.109], ["Si", 0.5, 0.1667, 0.109], ["Si", 0.6667, 0.5, 0.109], ["Si", 0.8333, 0.8333, 0.109], ["Si", 0.6667, 1.0, 0.109], ["Si", 0.8333, 0.3333, 0.109], ["Si", 0.0, 0.6667, 0.109], ["Si", 0.0, 0.1667, 0.109], ["C", 0.1667, 0.6667, 0.1226], ["C", 0.3333, 0.0, 0.1226], ["C", 0.1667, 0.1667, 0.1226], ["C", 0.3333, 0.5, 0.1226], ["C", 0.5, 0.8333, 0.1226], ["C", 0.5, 0.3333, 0.1226], ["C", 0.6667, 0.6667, 0.1226], ["C", 0.8333, 0.0, 0.1226], ["C", 0.6667, 0.1667, 0.1226], ["C", 0.8333, 0.5, 0.1226], ["C", 0.0, 0.8333, 0.1226], ["C", 0.0, 0.3333, 0.1226], ["Si", 0.1667, 0.6667, 0.1635], ["Si", 0.3333, 0.0, 0.1635], ["Si", 0.1667, 0.1667, 0.1635], ["Si", 0.3333, 0.5, 0.1635], ["Si", 0.5, 0.8333, 0.1635], ["Si", 0.5, 0.3333, 0.1635], ["Si", 0.6667, 0.6667, 0.1635], ["Si", 0.8333, 0.0, 0.1635], ["Si", 0.6667, 0.1667, 0.1635], ["Si", 0.8333, 0.5, 0.1635], ["Si", 0.0, 0.8333, 0.1635], ["Si", 0.0, 0.3333, 0.1635], ["C", 1.0, 0.5, 0.177], ["C", 0.1667, 0.8333, 0.177], ["C", 0.0, 0.0, 0.177], ["C", 0.1667, 0.3333, 0.177], ["C", 0.3333, 0.6667, 0.177], ["C", 0.3333, 0.1667, 0.177], ["C", 0.5, 0.5, 0.177], ["C", 0.6667, 0.8333, 0.177], ["C", 0.5, 1.0, 0.177], ["C", 0.6667, 0.3333, 0.177], ["C", 0.8333, 0.6667, 0.177], ["C", 0.8333, 0.1667, 0.177], ["Si", 1.0, 0.5, 0.218], ["Si", 0.1667, 0.8333, 0.218], ["Si", 0.0, 0.0, 0.218], ["Si", 0.1667, 0.3333, 0.218], ["Si", 0.3333, 0.6667, 0.218], ["Si", 0.3333, 0.1667, 0.218], ["Si", 0.5, 0.5, 0.218], ["Si", 0.6667, 0.8333, 0.218], ["Si", 0.5, 1.0, 0.218], ["Si", 0.6667, 0.3333, 0.218], ["Si", 0.8333, 0.6667, 0.218], ["Si", 0.8333, 0.1667, 0.218], ["C", 0.1667, 0.6667, 0.2316], ["C", 0.3333, 0.0, 0.2316], ["C", 0.1667, 0.1667, 0.2316], ["C", 0.3333, 0.5, 0.2316], ["C", 0.5, 0.8333, 0.2316], ["C", 0.5, 0.3333, 0.2316], ["C", 0.6667, 0.6667, 0.2316], ["C", 0.8333, 0.0, 0.2316], ["C", 0.6667, 0.1667, 0.2316], ["C", 0.8333, 0.5, 0.2316], ["C", 0.0, 0.8333, 0.2316], ["C", 0.0, 0.3333, 0.2316], ["H", 0.1667, 0.6667, 0.2548], ["H", 0.3333, 0.0, 0.2548], ["H", 0.1667, 0.1667, 0.2548], ["H", 0.3333, 0.5, 0.2548], ["H", 0.5, 0.8333, 0.2548], ["H", 0.5, 0.3333, 0.2548], ["H", 0.6667, 0.6667, 0.2548], ["H", 0.8333, 0.0, 0.2548], ["H", 0.6667, 0.1667, 0.2548], ["H", 0.8333, 0.5, 0.2548], ["H", 0.0, 0.8333, 0.2548], ["H", 0.0, 0.3333, 0.2548], ["O", 0.3028, 0.3252, 0.6755], ["O", 0.0881, 0.9403, 0.8538], ["O", 0.5219, 0.0136, 0.6293], ["Ta", 0.5445, 0.0153, 0.7271], ["O", 0.1531, 0.232, 0.7699], ["Ta", 0.1258, 0.6611, 0.6563], ["O", 0.5422, 0.4498, 0.9092], ["O", 0.8, 0.8391, 0.6804], ["O", 0.6735, 0.2839, 0.8739], ["O", 0.4627, 0.1731, 0.9153], ["O", 0.6416, 0.533, 0.6851], ["O", 0.2969, 0.7845, 0.6784], ["Ta", 0.2175, 0.6118, 0.7447], ["O", 0.8895, 0.4635, 0.7865], ["O", 0.315, 0.167, 0.6285], ["O", 0.5308, 0.9854, 0.8493], ["Ta", 0.4488, 0.5064, 0.8811], ["Ta", 0.6889, 0.1925, 0.6556], ["O", 0.8116, 0.7084, 0.7921], ["O", 0.7626, 0.522, 0.7359], ["O", 0.1527, 0.8168, 0.9643], ["O", 0.9369, 0.1718, 0.7333], ["O", 0.0149, 0.0291, 0.9652], ["O", 0.5537, 0.7974, 0.8053], ["O", 0.2338, 0.4392, 0.729], ["O", 0.1899, 0.0046, 0.6771], ["O", 0.1422, 0.6412, 0.9172], ["O", 0.1195, 0.7216, 0.7444], ["Ta", 0.0078, 0.6906, 0.9361], ["O", 0.8578, 0.5517, 0.9082], ["O", 0.0152, 0.4649, 0.727], ["O", 0.5893, 0.2628, 0.8101], ["O", 0.9997, 0.9051, 0.7238], ["O", 0.6009, 0.4685, 0.853], ["Ta", 0.6167, 0.3845, 0.714], ["O", 0.8046, 0.6662, 0.6294], ["O", 0.3245, 0.5191, 0.9091], ["O", 0.1607, 0.3315, 0.9641], ["O", 0.6636, 0.8399, 0.9636], ["O", 0.6477, 0.2303, 0.7348], ["Sc", 0.4828, 0.8426, 0.6573], ["O", 0.1605, 0.8098, 0.6285], ["O", 0.0156, 0.0186, 0.6289], ["O", 0.1984, 0.5527, 0.7818], ["O", 0.3954, 0.3524, 0.7974], ["O", 0.0637, 0.7455, 0.8059], ["Ta", 0.1652, 0.1309, 0.6567], ["O", 0.2708, 0.6821, 0.8354], ["Ta", 0.0373, 0.1597, 0.9338], ["O", 0.4798, 0.5869, 0.7609], ["Ta", 0.4658, 0.7911, 0.839], ["O", 0.8294, 0.9315, 0.7584], ["O", 0.6579, 0.3322, 0.9644], ["O", 0.3789, 0.1495, 0.8582], ["O", 0.5351, 0.0069, 0.9649], ["O", 0.8177, 0.1672, 0.6288], ["O", 0.0383, 0.3281, 0.9191], ["Sc", 0.0695, 0.5618, 0.8152], ["O", 0.971, 0.9953, 0.8096], ["O", 0.8464, 0.686, 0.8538], ["O", 0.321, 0.6567, 0.6289], ["O", 0.5918, 0.0258, 0.682], ["Ta", 0.7975, 0.4968, 0.8701], ["O", 0.014, 0.5127, 0.9632], ["O", 0.1689, 0.1481, 0.9086], ["O", 0.3163, 0.6397, 0.9648], ["O", 0.6082, 0.2763, 0.6811], ["O", 0.3309, 0.3742, 0.8551], ["Ta", 0.8771, 0.9735, 0.7138], ["O", 0.0144, 0.6826, 0.6827], ["Ta", 0.1822, 0.5109, 0.9355], ["O", 0.4856, 0.6563, 0.6726], ["O", 0.6682, 0.9129, 0.7201], ["Ta", 0.6806, 0.6786, 0.6581], ["Sc", 0.5967, 0.8105, 0.7624], ["O", 0.9407, 0.4877, 0.8507], ["Ta", 0.9586, 0.1056, 0.7789], ["O", 0.4929, 0.5127, 0.629], ["Sc", 0.1586, 0.8624, 0.7091], ["Ta", 0.505, 0.3229, 0.9424], ["Ta", 0.0225, 0.3287, 0.7044], ["Ta", 0.3473, 0.3942, 0.759], ["O", 0.8575, 0.6676, 0.9633], ["O", 0.6697, 0.3169, 0.6277], ["O", 0.3655, 0.9958, 0.7239], ["Ta", 0.4678, 0.307, 0.8305], ["O", 0.6009, 0.0116, 0.9074], ["O", 0.0052, 0.51, 0.6285], ["O", 0.1604, 0.4878, 0.6744], ["O", 0.4053, 0.7773, 0.7396], ["O", 0.6017, 0.0198, 0.7661], ["O", 0.3178, 0.9273, 0.8879], ["Sc", 0.9136, 0.6339, 0.7655], ["Ta", 0.6853, 0.0009, 0.9423], ["O", 0.0528, 0.85, 0.9118], ["O", 0.6451, 0.8157, 0.6299], ["Ta", 0.5191, 0.0937, 0.8819], ["O", 0.0184, 0.1339, 0.6861], ["O", 0.3433, 0.186, 0.9651], ["Ta", 0.1914, 0.9993, 0.8864], ["O", 0.8616, 0.2819, 0.6811], ["O", 0.5283, 0.6975, 0.8661], ["O", 0.8541, 0.0286, 0.9195], ["O", 0.438, 0.3277, 0.7334], ["Sc", 0.7246, 0.2511, 0.78], ["O", 0.832, 0.1606, 0.9647], ["Ta", 0.3237, 0.4838, 0.6557], ["O", 0.1845, 0.339, 0.6276], ["O", 0.4973, 0.4775, 0.9647], ["O", 0.8705, 0.1977, 0.7947], ["Ta", 0.9417, 0.8064, 0.8217]]}, "definitions": "The barrier for holes is the channel's valence edge less the insulator's, and that for electrons is the insulator's conduction edge less the channel's. By our own rule, the glass's valence edge passes over one filled level for every 20 anions, which in oxides usually puts it 0.2 to 0.7 eV under the highest, and with nitrogen can put it further. Its conduction edge passes over up to as many empty levels that are spread over fewer than ten atoms.", "run_times": ["r²SCAN and HSE06 on the channel's crystal (8 atoms): 8 s on 16 vCPUs (Intel Xeon).", "melt, quench and vibrations of the glass with PET-MAD, 6 runs (99 atoms): 1,970 to 3,091 s each on 4 vCPUs (AMD EPYC).", "r²SCAN relaxation of the glass in the DFT code, 6 runs (99 atoms): 125 to 1,124 s each on 16 vCPUs (AMD EPYC, Intel Xeon).", "levels of the glass in the DFT code, once with HSE06 and twice with dielectric-dependent PBE0, 6 runs (99 atoms): 198 to 1,037 s each on 16 vCPUs (AMD EPYC, Intel Xeon).", "melt and quench of the insulator on the channel with PET-MAD, 10 runs (279 atoms): 1,355 to 2,240 s each on 16 vCPUs (AMD EPYC).", "r²SCAN relaxation of the stack in the DFT code, 10 runs (375 atoms): 198 to 651 s each on 16 vCPUs (AMD EPYC, Intel Xeon)."]}